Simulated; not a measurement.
{"formula": "BaO2", "space_group": "I4/mmm", "property": "band gap", "method": {"name": "HSE06, without phonons or spin–orbit coupling, but for the values that name the coupling", "program": "dft", "known_error": "In our tests on 150 semiconductors to which it gave 1 to 4 eV, HSE06 missed the measured gap by 0.3 eV on average, and was up to about 1 eV too narrow in ionic ones."}, "notes": ["Coordinates of k are in the reciprocal axes of the conventional cell."], "caution": "The crystal's structure or ground state is in some doubt; see the notes after the results.", "values": {"band_gap_eV": 3.82, "gap_type": "direct", "valence_top_at": "zone-boundary point k = (0, 0, 1)", "conduction_bottom_at": "zone-boundary point k = (0, 0, 1)", "least_direct_gap_eV": 3.82, "band_gap_with_spin_orbit_eV": 3.81}, "structure": {"cell": {"a": 3.81, "c": 6.858}, "sites": [["Ba", "2a", 0, 0, 0], ["O", "4e", 0, 0, 0.3921]], "relaxed_in": "r²SCAN", "starting_structure": "a measured one from the Crystallography Open Database"}, "ground_state": {"method": "r²SCAN", "program": "dft", "energy_above_hull_meV_per_atom": 0, "band_gap_eV": 2.69, "magnetic_order": "none"}, "notes_on_the_results": {"notes": ["The gap with spin–orbit coupling is HSE06's, less the 0.01 eV that the coupling takes from the gap in r²SCAN on this structure.", "The remaining notes are on the crystal's structure and ground state.", "Learned potentials relaxed some other structures of this formula and put them higher, and DFT didn't calculate them, so one may still be lower."]}, "run_times": {"this_property": ["HSE06 single point with band energies (3 atoms, 6×6×6 k-mesh, bands at 1 k-point): 10 s on 16 vCPUs (Intel Xeon).", "r²SCAN+SOC single point with band energies (3 atoms, 200 k-points, with a search for the band edges): 16 s on 4 vCPUs (Intel Xeon).", "Together these used 3.7 vCPU-minutes.", "Of these, the runs added for a study of the band edges with spin–orbit coupling used 64 vCPU-seconds."]}}